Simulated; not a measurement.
{"material": "amorphous Hf₀.₇Tm₀.₃O₁.₈₅ on InGaAs₂", "family": "amorphous insulators on silicon, germanium and other cubic channels", "design": {"channel": "InGaAs2", "host": "Hf", "guest": "Tm", "share": 0.3, "nitrogen": 0}, "what": "one periodic stack of amorphous Hf₀.₇Tm₀.₃O₁.₈₅ and InGaAs₂(001), with two interfaces", "formula": "Ga24Hf33In24Tm14As40O99", "method": "A stack is periodic, with two abrupt interfaces on InGaAs₂(001), and has no native oxide, interlayer, hydrogen or fixed charge. Both of the channel's faces end in Ga and In. The insulator has just enough extra anions to take the electrons of the faces' cut bonds. The channel is an unstrained, ordered cell of eight atoms, and not a random alloy. The insulator was melted and quenched between the faces by the learned potential PET-MAD, with every mass set to 25 u, under restraints that keep the channel whole, its back bonds free of anions, the anions apart and the film unpolarised. Then r²SCAN relaxed it for up to about eight steps at one k-point, with the channel's inner planes held, and lined up the two sides by the potentials at their atoms. The insulator's edges are medians over 6 cells of the glass alone, which PET-MAD quenched and r²SCAN relaxed. They are from PBE0 with 1/ε∞ of exact exchange, in one snapshot of PET-MAD's zero-point and 300 K vibrations. The channel's edges are HSE06's at r²SCAN's lattice, with the valence edge raised as spin–orbit coupling raises r²SCAN's. The code is our DFT code, but for the channel's lattice and spin–orbit shift and the glass's ε∞, which are VASP's.", "check_against_measurements": {"summary": "This method failed its check, against internal photoemission from one group on 12 channels and photoemission from seven groups on silicon. Between channels, a change in the insulator's conduction edge over the channel's valence edge was 0.68 eV off (root mean square), where 0.5 was allowed and predicting no change gives 0.70. A change of insulator was 0.69 eV off for electrons, against 0.64, and 0.87 for holes, against 0.92. Without silica, both were about twice as far off as predicting no change. Against internal photoemission, the conduction edges of insulators other than silica lay 0.5 eV too low on silicon, on average, and 0.5 eV too high on germanium. Barriers for holes were 0.7 eV too high on average, and Al₂O₃'s and HfO₂'s on silicon 0.9 to 2.3 eV too high. Nine of the alloy channels weren't compared, SiGe among them. The channel's gap, which the barrier for electrons subtracts, is unchecked, as are the density, the permittivity and the bonds.", "properties": {}}, "known_limit": "Where our DFT code holds a lanthanide's 4f shell in the core, it uses pslibrary's PAW files with an added f projector. That projector was set by agreement with VASP, so a repeat in VASP isn't wholly independent.", "caveats": ["The potential feels no long-range field, and it sets where the ions near the interface end up, and so the interface's dipole. Melting eight pairs again in r²SCAN moved their mean barriers by up to 0.7 eV, and the standard errors leave that out.", "A stack has a gap if r²SCAN gives it over 0.3 eV at its one k-point. The others are averaged in, and the mean is unsound if they are the majority.", "The learned potential treated Tm as Lu. DFT has Tm with its 4f shell in the core, so the edges leave out any 4f levels.", "By our own rule, a cell is partly crystallised if its cations' strongest Bragg peak is over half a perfect crystal's. Glassy ones have 0.15 to 0.4 of it, and some lie between.", "The hybrid's gaps of these glasses can miss those of real films by about 2 eV either way. Silica's is 9.9 eV against a measured 8.9 (Afanas'ev and Stesmans, 2000)."], "against_photoemission": "This very pair wasn't compared. In the check's HfO₂ on InGaAs₂, the insulator's conduction edge over the channel's valence edge is within 0.1 eV of one group's measured value, and the barrier for holes is 0.55 eV above what follows from that group's gap of the insulator. This design may miss by another amount.", "this_stack": {"electron_barrier_ev": 3.013, "hole_barrier_ev": 2.56, "r2scan_gap_at_one_k_point_ev": 1.408}, "mean_of_all_stacks": {"electron_barrier_ev": 3.047, "hole_barrier_ev": 2.526, "percent_with_a_gap": 100.0}, "partly_crystallised": false, "strongest_bragg_peak_of_the_cations": 0.214, "mean_atom_of_the_channel_faces": {"bonds_to_insulator_anions": 2.312, "bonds_to_insulator_cations": 0.125, "bonds_along_the_face": 0.0, "share_with_under_four_bonds": 0.0}, "largest_force_left_ev_angstrom": 0.064, "quench_ps": 13.8, "structure_from_learned_potential": {"lattice_angstrom": [[11.782, 0.0, 0.0], [0.0, 11.782, 0.0], [0.0, 0.0, 31.073]], "sites_fractional": [["Ga", 0.9882, 0.0105, 0.4648], ["In", 0.2019, 0.2199, 0.4894], ["Ga", 0.0241, 0.4742, 0.4853], ["In", 0.2184, 0.7363, 0.485], ["Ga", 0.5103, 0.0319, 0.4771], ["In", 0.7385, 0.2306, 0.4556], ["Ga", 0.4984, 0.4902, 0.4785], ["In", 0.7961, 0.7842, 0.4695], ["As", 0.1197, 0.3636, 0.4287], ["As", 0.3708, 0.1342, 0.4335], ["As", 0.1159, 0.8723, 0.4288], ["As", 0.3797, 0.6295, 0.436], ["As", 0.6038, 0.3791, 0.4235], ["As", 0.8831, 0.1198, 0.4128], ["As", 0.6094, 0.8733, 0.4339], ["As", 0.9009, 0.6237, 0.428], ["Ga", 0.0032, 0.2546, 0.3761], ["In", 0.2535, 0.0001, 0.3814], ["Ga", 0.9998, 0.7501, 0.3785], ["In", 0.2535, 0.5025, 0.3823], ["Ga", 0.4911, 0.2471, 0.3796], ["In", 0.7353, 0.9852, 0.3773], ["Ga", 0.497, 0.7489, 0.3829], ["In", 0.7536, 0.5081, 0.3808], ["As", 0.1151, 0.125, 0.3318], ["As", 0.385, 0.375, 0.3318], ["As", 0.1151, 0.625, 0.3318], ["As", 0.385, 0.875, 0.3318], ["As", 0.6151, 0.125, 0.3318], ["As", 0.885, 0.375, 0.3318], ["As", 0.6151, 0.625, 0.3318], ["As", 0.885, 0.875, 0.3318], ["Ga", 0.0, 0.0, 0.2844], ["In", 0.25, 0.25, 0.2844], ["Ga", 0.0, 0.5, 0.2844], ["In", 0.25, 0.75, 0.2844], ["Ga", 0.5, 0.0, 0.2844], ["In", 0.75, 0.25, 0.2844], ["Ga", 0.5, 0.5, 0.2844], ["In", 0.75, 0.75, 0.2844], ["As", 0.1151, 0.375, 0.237], ["As", 0.385, 0.125, 0.237], ["As", 0.1151, 0.875, 0.237], ["As", 0.385, 0.625, 0.237], ["As", 0.6151, 0.375, 0.237], ["As", 0.885, 0.125, 0.237], ["As", 0.6151, 0.875, 0.237], ["As", 0.885, 0.625, 0.237], ["Ga", 0.0, 0.25, 0.1896], ["In", 0.25, 0.0, 0.1896], ["Ga", 0.0, 0.75, 0.1896], ["In", 0.25, 0.5, 0.1896], ["Ga", 0.5, 0.25, 0.1896], ["In", 0.75, 0.0, 0.1896], ["Ga", 0.5, 0.75, 0.1896], ["In", 0.75, 0.5, 0.1896], ["As", 0.1151, 0.125, 0.1422], ["As", 0.385, 0.375, 0.1422], ["As", 0.1151, 0.625, 0.1422], ["As", 0.385, 0.875, 0.1422], ["As", 0.6151, 0.125, 0.1422], ["As", 0.885, 0.375, 0.1422], ["As", 0.6151, 0.625, 0.1422], ["As", 0.885, 0.875, 0.1422], ["Ga", 0.0099, 0.9955, 0.094], ["In", 0.2538, 0.2472, 0.0931], ["Ga", 0.0095, 0.4967, 0.0958], ["In", 0.2363, 0.7627, 0.0933], ["Ga", 0.4971, 0.0112, 0.0927], ["In", 0.7492, 0.2439, 0.0933], ["Ga", 0.4938, 0.5031, 0.0946], ["In", 0.7438, 0.7576, 0.0962], ["As", 0.1251, 0.3793, 0.0459], ["As", 0.3823, 0.1301, 0.0381], ["As", 0.1063, 0.8768, 0.0418], ["As", 0.3721, 0.6278, 0.0485], ["As", 0.5939, 0.362, 0.0478], ["As", 0.889, 0.1173, 0.048], ["As", 0.6149, 0.8855, 0.0457], ["As", 0.8823, 0.6241, 0.0535], ["Ga", 0.0065, 0.2492, 0.0027], ["In", 0.246, 0.0037, 0.99], ["Ga", 0.9412, 0.7069, 0.9866], ["In", 0.2718, 0.485, 0.9941], ["Ga", 0.4751, 0.2715, 0.9881], ["In", 0.7825, 0.9682, 0.9984], ["Ga", 0.4724, 0.7741, 0.0077], ["In", 0.7565, 0.4722, 0.017], ["O", 0.1894, 0.8613, 0.8135], ["O", 0.3918, 0.7669, 0.6991], ["O", 0.49, 0.5877, 0.5906], ["O", 0.6828, 0.9463, 0.5711], ["O", 0.3195, 0.2089, 0.7604], ["O", 0.9861, 0.4494, 0.6981], ["Hf", 0.8394, 0.7775, 0.8274], ["Hf", 0.2275, 0.1305, 0.6066], ["Hf", 0.6445, 0.25, 0.7939], ["O", 0.5909, 0.7761, 0.8812], ["O", 0.3603, 0.3078, 0.867], ["O", 0.256, 0.0187, 0.7276], ["O", 0.2116, 0.9616, 0.6196], ["Hf", 0.4099, 0.8755, 0.5652], ["O", 0.8283, 0.7976, 0.9583], ["O", 0.9733, 0.4455, 0.7869], ["O", 0.0696, 0.7579, 0.6605], ["Hf", 0.953, 0.8935, 0.9164], ["O", 0.3856, 0.5283, 0.8794], ["Hf", 0.1143, 0.4708, 0.7549], ["O", 0.2483, 0.7723, 0.8998], ["O", 0.3775, 0.8642, 0.9726], ["Hf", 0.9192, 0.435, 0.9381], ["O", 0.4789, 0.0186, 0.5368], ["O", 0.4271, 0.9328, 0.8767], ["Hf", 0.58, 0.9102, 0.8451], ["O", 0.8575, 0.9642, 0.7357], ["O", 0.706, 0.8518, 0.8004], ["Tm", 0.8956, 0.829, 0.6937], ["O", 0.5519, 0.3616, 0.6393], ["Tm", 0.0043, 0.2823, 0.6523], ["O", 0.5035, 0.1553, 0.8101], ["O", 0.4839, 0.0263, 0.7159], ["O", 0.5937, 0.3474, 0.8504], ["O", 0.7002, 0.0964, 0.7705], ["O", 0.7173, 0.4378, 0.79], ["Hf", 0.1643, 0.1669, 0.7263], ["O", 0.9543, 0.7459, 0.7833], ["Hf", 0.2639, 0.4007, 0.6661], ["O", 0.5041, 0.9223, 0.7869], ["O", 0.109, 0.4285, 0.6273], ["O", 0.323, 0.754, 0.6143], ["Hf", 0.9636, 0.6563, 0.5556], ["O", 0.8092, 0.7393, 0.5391], ["Hf", 0.5252, 0.4423, 0.7034], ["O", 0.1322, 0.5921, 0.8559], ["Tm", 0.1898, 0.4691, 0.5665], ["O", 0.9569, 0.162, 0.8789], ["O", 0.6992, 0.8272, 0.7007], ["O", 0.6504, 0.7281, 0.6205], ["O", 0.5865, 0.6015, 0.6823], ["Hf", 0.3934, 0.0553, 0.7728], ["O", 0.6137, 0.5203, 0.8982], ["O", 0.6328, 0.5276, 0.5118], ["O", 0.0444, 0.1241, 0.5017], ["O", 0.403, 0.3988, 0.9629], ["O", 0.0489, 0.1751, 0.597], ["Hf", 0.1057, 0.1682, 0.9154], ["O", 0.189, 0.6335, 0.7685], ["O", 0.0993, 0.1273, 0.9786], ["Hf", 0.1596, 0.7983, 0.6048], ["Hf", 0.8313, 0.126, 0.7199], ["O", 0.6862, 0.056, 0.6898], ["O", 0.1748, 0.3428, 0.7218], ["Hf", 0.2377, 0.458, 0.8709], ["O", 0.0422, 0.3142, 0.9452], ["O", 0.8625, 0.337, 0.5877], ["Hf", 0.326, 0.6281, 0.7244], ["O", 0.6308, 0.048, 0.8772], ["O", 0.993, 0.5857, 0.9499], ["Tm", 0.3522, 0.9434, 0.6732], ["Hf", 0.955, 0.2238, 0.546], ["O", 0.8435, 0.0246, 0.9385], ["Hf", 0.7997, 0.0889, 0.8786], ["Hf", 0.7607, 0.427, 0.5386], ["Tm", 0.9496, 0.2824, 0.8238], ["O", 0.7785, 0.5304, 0.9542], ["O", 0.8255, 0.111, 0.5548], ["O", 0.5011, 0.775, 0.5336], ["Hf", 0.4891, 0.4023, 0.8992], ["O", 0.2733, 0.0946, 0.9191], ["O", 0.8993, 0.5223, 0.5201], ["Tm", 0.8645, 0.924, 0.5643], ["O", 0.2556, 0.8308, 0.5404], ["Hf", 0.6526, 0.9469, 0.7435], ["Hf", 0.03, 0.5843, 0.6567], ["Tm", 0.2393, 0.9434, 0.8707], ["Tm", 0.673, 0.9199, 0.641], ["O", 0.1422, 0.2981, 0.8698], ["Hf", 0.488, 0.4237, 0.5801], ["O", 0.8404, 0.3068, 0.5029], ["O", 0.8272, 0.2404, 0.6676], ["O", 0.8741, 0.6438, 0.6901], ["O", 0.0064, 0.1466, 0.7032], ["O", 0.9967, 0.7651, 0.8713], ["Tm", 0.4254, 0.7726, 0.915], ["O", 0.1155, 0.6249, 0.594], ["O", 0.0997, 0.2025, 0.7878], ["O", 0.3811, 0.5457, 0.6684], ["O", 0.1096, 0.5979, 0.5115], ["O", 0.2986, 0.0844, 0.831], ["O", 0.0815, 0.9906, 0.9018], ["Tm", 0.6899, 0.6715, 0.9259], ["O", 0.8473, 0.9274, 0.8624], ["O", 0.0213, 0.8166, 0.5646], ["Hf", 0.7255, 0.4699, 0.8518], ["O", 0.6328, 0.3139, 0.5589], ["O", 0.7309, 0.4418, 0.6787], ["Tm", 0.8362, 0.4256, 0.7374], ["O", 0.3277, 0.3943, 0.6027], ["O", 0.3806, 0.1036, 0.6377], ["O", 0.4373, 0.5275, 0.7494], ["O", 0.4084, 0.4327, 0.5218], ["O", 0.8709, 0.3482, 0.9913], ["O", 0.6362, 0.1598, 0.6189], ["O", 0.1928, 0.2264, 0.6594], ["O", 0.7748, 0.2193, 0.8388], ["O", 0.5963, 0.2996, 0.7321], ["Tm", 0.5168, 0.1791, 0.675], ["O", 0.0517, 0.7931, 0.9551], ["Tm", 0.6341, 0.6766, 0.5548], ["Hf", 0.1195, 0.6708, 0.9147], ["O", 0.7782, 0.6401, 0.8558], ["O", 0.2052, 0.5287, 0.9326], ["Hf", 0.1047, 0.726, 0.8124], ["O", 0.0788, 0.3607, 0.5292], ["O", 0.3989, 0.3263, 0.6911], ["O", 0.2625, 0.1836, 0.5491], ["O", 0.8526, 0.8974, 0.6335], ["O", 0.9011, 0.6009, 0.611], ["O", 0.2216, 0.4216, 0.8051], ["Hf", 0.4759, 0.6946, 0.6432], ["Hf", 0.7196, 0.3208, 0.6274], ["O", 0.8832, 0.925, 0.4935], ["O", 0.1834, 0.5495, 0.6956], ["O", 0.8485, 0.2592, 0.7611], ["O", 0.5219, 0.2394, 0.9318], ["Hf", 0.2485, 0.2487, 0.8167], ["O", 0.7058, 0.5024, 0.5957], ["O", 0.8712, 0.4084, 0.8766], ["Tm", 0.4425, 0.133, 0.8823], ["Hf", 0.7411, 0.601, 0.6517], ["Hf", 0.6498, 0.1058, 0.5574], ["O", 0.6356, 0.1228, 0.4915], ["O", 0.541, 0.6991, 0.9619], ["O", 0.488, 0.8792, 0.6271]]}, "structure_after_r2scan": {"lattice_angstrom": [[11.782, 0.0, 0.0], [0.0, 11.782, 0.0], [0.0, 0.0, 31.073]], "sites_fractional": [["Ga", 0.9915, 0.0068, 0.4639], ["In", 0.2074, 0.2136, 0.489], ["Ga", 0.0269, 0.4689, 0.4848], ["In", 0.2217, 0.7311, 0.4851], ["Ga", 0.5144, 0.0267, 0.4768], ["In", 0.7408, 0.2273, 0.4554], ["Ga", 0.4996, 0.4866, 0.4789], ["In", 0.8005, 0.7808, 0.4697], ["As", 0.1223, 0.3584, 0.4287], ["As", 0.3748, 0.132, 0.4334], ["As", 0.1189, 0.8681, 0.4287], ["As", 0.3827, 0.6274, 0.4361], ["As", 0.6048, 0.3757, 0.4237], ["As", 0.8855, 0.1178, 0.4124], ["As", 0.612, 0.8681, 0.4343], ["As", 0.9032, 0.6213, 0.4274], ["Ga", 0.0034, 0.2545, 0.3761], ["In", 0.2537, 0.9998, 0.3816], ["Ga", 0.0002, 0.7498, 0.3784], ["In", 0.253, 0.5013, 0.3828], ["Ga", 0.4916, 0.246, 0.3793], ["In", 0.7351, 0.9842, 0.3778], ["Ga", 0.4975, 0.748, 0.3825], ["In", 0.7533, 0.5068, 0.3811], ["As", 0.1151, 0.125, 0.3318], ["As", 0.385, 0.375, 0.3318], ["As", 0.1151, 0.625, 0.3318], ["As", 0.385, 0.875, 0.3318], ["As", 0.6151, 0.125, 0.3318], ["As", 0.885, 0.375, 0.3318], ["As", 0.6151, 0.625, 0.3318], ["As", 0.885, 0.875, 0.3318], ["Ga", 0.0, 0.0, 0.2844], ["In", 0.25, 0.25, 0.2844], ["Ga", 0.0, 0.5, 0.2844], ["In", 0.25, 0.75, 0.2844], ["Ga", 0.5, 0.0, 0.2844], ["In", 0.75, 0.25, 0.2844], ["Ga", 0.5, 0.5, 0.2844], ["In", 0.75, 0.75, 0.2844], ["As", 0.1151, 0.375, 0.237], ["As", 0.385, 0.125, 0.237], ["As", 0.1151, 0.875, 0.237], ["As", 0.385, 0.625, 0.237], ["As", 0.6151, 0.375, 0.237], ["As", 0.885, 0.125, 0.237], ["As", 0.6151, 0.875, 0.237], ["As", 0.885, 0.625, 0.237], ["Ga", 0.0, 0.25, 0.1896], ["In", 0.25, 0.0, 0.1896], ["Ga", 0.0, 0.75, 0.1896], ["In", 0.25, 0.5, 0.1896], ["Ga", 0.5, 0.25, 0.1896], ["In", 0.75, 0.0, 0.1896], ["Ga", 0.5, 0.75, 0.1896], ["In", 0.75, 0.5, 0.1896], ["As", 0.1151, 0.125, 0.1422], ["As", 0.385, 0.375, 0.1422], ["As", 0.1151, 0.625, 0.1422], ["As", 0.385, 0.875, 0.1422], ["As", 0.6151, 0.125, 0.1422], ["As", 0.885, 0.375, 0.1422], ["As", 0.6151, 0.625, 0.1422], ["As", 0.885, 0.875, 0.1422], ["Ga", 0.0093, 0.9948, 0.0936], ["In", 0.2542, 0.2465, 0.0926], ["Ga", 0.0098, 0.4963, 0.0957], ["In", 0.2382, 0.7601, 0.0928], ["Ga", 0.4971, 0.0105, 0.0927], ["In", 0.7497, 0.2427, 0.0932], ["Ga", 0.4946, 0.5018, 0.0942], ["In", 0.7448, 0.7561, 0.096], ["As", 0.124, 0.3787, 0.0456], ["As", 0.3829, 0.1273, 0.038], ["As", 0.1071, 0.8752, 0.0416], ["As", 0.3724, 0.6241, 0.0479], ["As", 0.5933, 0.3593, 0.0475], ["As", 0.8884, 0.1149, 0.0477], ["As", 0.6151, 0.8844, 0.0462], ["As", 0.8826, 0.6216, 0.0532], ["Ga", 0.0072, 0.246, 0.0022], ["In", 0.2466, 0.0003, 0.9893], ["Ga", 0.943, 0.7029, 0.9865], ["In", 0.2704, 0.4825, 0.9928], ["Ga", 0.4752, 0.269, 0.9876], ["In", 0.7832, 0.963, 0.9986], ["Ga", 0.4736, 0.7719, 0.0084], ["In", 0.7586, 0.4668, 0.017], ["O", 0.1898, 0.8524, 0.8136], ["O", 0.398, 0.759, 0.6998], ["O", 0.496, 0.5798, 0.5913], ["O", 0.6898, 0.9389, 0.5706], ["O", 0.3222, 0.2017, 0.7594], ["O", 0.9903, 0.4415, 0.6972], ["Hf", 0.8401, 0.7732, 0.8268], ["Hf", 0.2315, 0.123, 0.6063], ["Hf", 0.6451, 0.2433, 0.7941], ["O", 0.5908, 0.7709, 0.8814], ["O", 0.3607, 0.3023, 0.8666], ["O", 0.2583, 0.0111, 0.7268], ["O", 0.2128, 0.9554, 0.6203], ["Hf", 0.4158, 0.8684, 0.5654], ["O", 0.8277, 0.7929, 0.9587], ["O", 0.9769, 0.4392, 0.786], ["O", 0.0762, 0.7502, 0.6607], ["Hf", 0.9522, 0.8882, 0.9158], ["O", 0.385, 0.5232, 0.8791], ["Hf", 0.117, 0.464, 0.7538], ["O", 0.2475, 0.7688, 0.9014], ["O", 0.3783, 0.8612, 0.9735], ["Hf", 0.9199, 0.4307, 0.9377], ["O", 0.4844, 0.0109, 0.5364], ["O", 0.4267, 0.9271, 0.8769], ["Hf", 0.58, 0.9042, 0.8451], ["O", 0.862, 0.9595, 0.7364], ["O", 0.7059, 0.8471, 0.8004], ["Tm", 0.9015, 0.8221, 0.6949], ["O", 0.5578, 0.3559, 0.6389], ["Tm", 0.0073, 0.2753, 0.6512], ["O", 0.5034, 0.1502, 0.8099], ["O", 0.4862, 0.0182, 0.7155], ["O", 0.5949, 0.3414, 0.8505], ["O", 0.7004, 0.0901, 0.7705], ["O", 0.7215, 0.4312, 0.7902], ["Hf", 0.1665, 0.1602, 0.7254], ["O", 0.9526, 0.7424, 0.7818], ["Hf", 0.2681, 0.393, 0.6658], ["O", 0.5034, 0.917, 0.7874], ["O", 0.1147, 0.421, 0.6264], ["O", 0.3284, 0.7507, 0.6156], ["Hf", 0.9699, 0.6497, 0.5551], ["O", 0.816, 0.7337, 0.5388], ["Hf", 0.528, 0.4359, 0.7033], ["O", 0.1339, 0.5883, 0.8546], ["Tm", 0.1964, 0.4608, 0.5652], ["O", 0.9575, 0.1558, 0.8792], ["O", 0.7051, 0.8234, 0.7012], ["O", 0.6563, 0.7222, 0.6211], ["O", 0.5928, 0.593, 0.6822], ["Hf", 0.3931, 0.0474, 0.7718], ["O", 0.6129, 0.5159, 0.8983], ["O", 0.6357, 0.5207, 0.5114], ["O", 0.05, 0.1184, 0.501], ["O", 0.4025, 0.3953, 0.9628], ["O", 0.0536, 0.1679, 0.596], ["Hf", 0.1061, 0.164, 0.9151], ["O", 0.1891, 0.6276, 0.7671], ["O", 0.1009, 0.125, 0.9787], ["Hf", 0.1646, 0.7909, 0.6048], ["Hf", 0.8338, 0.1192, 0.7201], ["O", 0.6887, 0.0506, 0.69], ["O", 0.1798, 0.3361, 0.7213], ["Hf", 0.2375, 0.4521, 0.8698], ["O", 0.0433, 0.3109, 0.9447], ["O", 0.8676, 0.3293, 0.5876], ["Hf", 0.3297, 0.6211, 0.7243], ["O", 0.6302, 0.0424, 0.8771], ["O", 0.9935, 0.5811, 0.95], ["Tm", 0.355, 0.9337, 0.6723], ["Hf", 0.9605, 0.218, 0.5451], ["O", 0.843, 0.019, 0.9386], ["Hf", 0.7993, 0.0837, 0.8788], ["Hf", 0.7639, 0.4207, 0.5376], ["Tm", 0.9518, 0.2764, 0.8238], ["O", 0.7791, 0.524, 0.9541], ["O", 0.8312, 0.1042, 0.5538], ["O", 0.5056, 0.7664, 0.5345], ["Hf", 0.4892, 0.3981, 0.8986], ["O", 0.2737, 0.0897, 0.9187], ["O", 0.9032, 0.5162, 0.52], ["Tm", 0.8717, 0.9179, 0.5642], ["O", 0.2612, 0.823, 0.5408], ["Hf", 0.6528, 0.9411, 0.7436], ["Hf", 0.0361, 0.577, 0.6561], ["Tm", 0.2385, 0.938, 0.8707], ["Tm", 0.6788, 0.915, 0.6408], ["O", 0.1423, 0.2917, 0.8685], ["Hf", 0.4917, 0.4161, 0.5801], ["O", 0.8446, 0.3009, 0.5023], ["O", 0.8298, 0.2346, 0.668], ["O", 0.8799, 0.6372, 0.6897], ["O", 0.0091, 0.1409, 0.7025], ["O", 0.9958, 0.76, 0.8702], ["Tm", 0.4257, 0.7674, 0.9156], ["O", 0.1227, 0.618, 0.5936], ["O", 0.1027, 0.1973, 0.7869], ["O", 0.3857, 0.5393, 0.6689], ["O", 0.1139, 0.592, 0.5111], ["O", 0.2996, 0.0778, 0.8302], ["O", 0.0811, 0.9852, 0.9027], ["Tm", 0.6907, 0.6669, 0.926], ["O", 0.8477, 0.9239, 0.8616], ["O", 0.0271, 0.8102, 0.5645], ["Hf", 0.7256, 0.4662, 0.8518], ["O", 0.6369, 0.3079, 0.5586], ["O", 0.7391, 0.4359, 0.6768], ["Tm", 0.8391, 0.4154, 0.7366], ["O", 0.3336, 0.3864, 0.6031], ["O", 0.3844, 0.0958, 0.6374], ["O", 0.4404, 0.5204, 0.7495], ["O", 0.4082, 0.4313, 0.5224], ["O", 0.8714, 0.3432, 0.991], ["O", 0.641, 0.1514, 0.6181], ["O", 0.196, 0.2188, 0.659], ["O", 0.7761, 0.2119, 0.8383], ["O", 0.6017, 0.2943, 0.7317], ["Tm", 0.5217, 0.1713, 0.6743], ["O", 0.0512, 0.7887, 0.9545], ["Tm", 0.6411, 0.6693, 0.5551], ["Hf", 0.1181, 0.6662, 0.9134], ["O", 0.7786, 0.6365, 0.8558], ["O", 0.2031, 0.5235, 0.9313], ["Hf", 0.1034, 0.719, 0.8108], ["O", 0.0814, 0.3548, 0.5285], ["O", 0.4039, 0.3184, 0.6905], ["O", 0.2672, 0.1785, 0.5491], ["O", 0.8586, 0.8904, 0.6338], ["O", 0.908, 0.5949, 0.6105], ["O", 0.224, 0.4159, 0.8042], ["Hf", 0.4827, 0.6868, 0.6436], ["Hf", 0.7254, 0.3138, 0.6268], ["O", 0.888, 0.9206, 0.4929], ["O", 0.1879, 0.5424, 0.6947], ["O", 0.8537, 0.2508, 0.7614], ["O", 0.5219, 0.2348, 0.9318], ["Hf", 0.2517, 0.2431, 0.8155], ["O", 0.7134, 0.4994, 0.5941], ["O", 0.8703, 0.4031, 0.8764], ["Tm", 0.4442, 0.1273, 0.8816], ["Hf", 0.7484, 0.5942, 0.6509], ["Hf", 0.6557, 0.0981, 0.5566], ["O", 0.6386, 0.1188, 0.4911], ["O", 0.5436, 0.6973, 0.9629], ["O", 0.494, 0.8724, 0.6271]]}, "definitions": "The barrier for holes is the channel's valence edge less the insulator's, and that for electrons is the insulator's conduction edge less the channel's. By our own rule, the glass's valence edge passes over one filled level for every 20 anions, which in oxides usually puts it 0.2 to 0.7 eV under the highest, and with nitrogen can put it further. Its conduction edge passes over up to as many empty levels that are spread over fewer than ten atoms.", "run_times": ["r²SCAN and HSE06 on the channel's crystal in our DFT code (8 atoms): 279 s on 16 vCPUs (AMD EPYC).", "melt, quench and vibrations of the glass with PET-MAD, 6 runs (97 atoms): 1,733 to 1,949 s each on 4 vCPUs (AMD EPYC).", "r²SCAN relaxation of the glass in our DFT code, 6 runs (97 atoms): 218 to 363 s each on 16 vCPUs (Intel Xeon).", "levels of the glass in our DFT code, once with HSE06 and twice with dielectric-dependent PBE0, 6 runs (97 atoms): 447 to 944 s each on 16 vCPUs (AMD EPYC, Intel Xeon).", "melt and quench of the insulator on the channel with PET-MAD, 10 runs (234 atoms): 416 to 1,401 s each on 16 vCPUs (AMD EPYC, Intel Xeon).", "r²SCAN relaxation of the stack in our DFT code, 10 runs (234 atoms): 412 to 1,398 s each on 16 vCPUs (Intel Xeon)."]}